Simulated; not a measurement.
{"formula": "LiAgCaBr4", "space_group": "Imma", "property": "Bader charges", "method": {"name": "r²SCAN+rVV10, with Bader's analysis of the density", "program": "our DFT code", "known_error": "In our tests on over 100 crystals, our DFT code's and VASP's mean charges of an element differed by 0.01 e in the median, and by about 0.3 e at most, in perchlorates, where our DFT code's match a calculation with all the electrons."}, "notes": ["A Bader charge is not an oxidation state: in a salt it's usually smaller, and in an alloy it also counts how the atoms share the space.", "Our own script averages the atoms' charges, and gives any maximum of the density on a bond between two like atoms of a non-metal or metalloid to those atoms.", "The remaining notes are on the crystal's structure and ground state.", "r²SCAN+rVV10 puts Cu's and Ag's filled d levels too high, so such a compound's gap is typically 1 to 2 eV too narrow, and can close."], "values": {"mean_charges_e": {"Li": 0.91, "Ag": 0.51, "Ca": 1.56, "Br": -0.74}, "mean_basin_volumes_Å3": {"Li": 3.9, "Ag": 24.5, "Ca": 13.6, "Br": 37.8}}, "structure": {"cell": {"a": 7.974, "b": 8.517, "c": 11.414}, "sites": [["Li", "4c", 0.25, 0.25, 0.25], ["Ag", "4e", 0, 0.25, 0.6616], ["Ca", "4a", 0, 0, 0], ["Br", "8h", 0, 0.0339, 0.2491], ["Br", "8i", 0.2443, 0.25, 0.0026]], "relaxed_in": "r²SCAN+rVV10", "starting_structure": "a calculated one from the Alexandria database"}, "ground_state": {"method": "r²SCAN+rVV10", "program": "our DFT code", "energy_above_hull_meV_per_atom": 22, "magnetic_order": "none"}, "run_times": {"this_property": ["Our DFT code, r²SCAN+rVV10 single point with Bader charges (14 atoms, 5×5×5 k-mesh): 11 s on 16 vCPUs (Intel Xeon)."]}}